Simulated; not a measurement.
{"formula": "KH3Se2O6", "space_group": "Pbcn", "property": "the gap in a hybrid that is tuned to an exact condition in this crystal", "method": {"name": "an optimally tuned hybrid, starting from the crystal as relaxed in r²SCAN+rVV10", "program": "Our DFT code; Quantum ESPRESSO 7.5 and the patched development version 8.0dev_s227 for the tuning; Wannier90 4.0.3", "run_in": "an optimally tuned hybrid with spin–orbit coupling", "in_general": "It is a PBE-based variant of Wing et al.'s hybrid (arXiv:2012.03278). Exact exchange has a share 1/ε∞ at long range. At short range it is tuned until removing an electron from a valence Wannier function costs its level's depth. Elements beyond Ni bring spin–orbit coupling. On 16 simple solids' measured cells, ours missed measured gaps by 0.13 eV on average, 0.4 at worst, allowing for omitted zero-point motion. Quantum ESPRESSO gives the energies, Wannier90 the function, pydefect the images' term and our DFT code the bands. Our own scripts find the share and the function's level and spread, and take spin–orbit coupling and off-mesh edges from a simpler hybrid.", "caveats": ["With r²SCAN's permittivity in place of a hybrid's, this version's gaps lay 0.1 eV under the published method's on average in 16 solids, and 0.3 eV under at most.", "In the real crystal, the H of each of the shortest hydrogen bonds lies in one of two places at random. Here it lies midway between them."]}, "notes": ["The crystal as relaxed in r²SCAN+rVV10 was calculated, with no atom moved, in a hybrid based on PBE whose share of exact exchange changes smoothly with the distance between electrons, from one value to another, and is half-way at 1.3 Å. That distance, set by a range parameter of 0.2 per bohr, is held fixed. Quantum ESPRESSO and Wannier90 tuned the share, and our DFT code gave the bands.", "The share at short range was tuned on a Wannier function of the topmost isolated valence bands (18 per formula unit), the one whose mean level was highest in a first trial. Its centre is at O, and its spread is 0.94 Å².", "This is the gap of a rigid lattice. Zero-point motion narrows MgO's by 0.5 eV and LiF's by 1.2 (Miglio et al., arXiv:2011.12765; Engel et al., arXiv:2205.04265)."], "values": {"band_gap_by_the_optimally_tuned_hybrid_in_eV": 7.58, "excess_of_the_least_direct_gap_over_the_band_gap_by_the_optimally_tuned_hybrid_in_eV": 0, "tuned_share_of_exact_exchange_at_short_range_in_%": 30.6, "spread_of_the_Wannier_function_that_it's_tuned_on_in_Å²": 0.94}, "structure": {"cell": {"a": 15.927, "b": 6.075, "c": 6.246}, "sites": [["K", "4c", 0, 0.1815, 0.25], ["H", "4c", 0, 0.62, 0.25], ["H", "8d", 0.1751, 0.0649, 0.5356], ["Se", "8d", 0.1505, 0.3208, 0.7971], ["O", "8d", 0.0638, 0.3894, 0.6443], ["O", "8d", 0.1124, 0.1091, 0.9359], ["O", "8d", 0.2103, 0.1889, 0.5973]], "relaxed_in": "r²SCAN+rVV10", "starting_structure": "a calculated one from the Materials Project"}, "notes_on_the_results": {"notes": ["At long range the share is 35.3%, the inverse of the electronic permittivity, which by perturbation theory in r²SCAN is 2.84, the mean of the principal values 2.69, 2.85 and 2.96.", "In exact theory, taking an electron out of the highest filled level costs just that level's depth. A solid's bands are too spread out to show whether a hybrid obeys this, so it is asked of the function. In a cell of 96 atoms, with 0.59 eV added for the hole's periodic images, taking the electron out cost 0.03 eV more than the depth at a share of 30%, and 0.15 eV less than the depth at a share of 34%. A straight line through those gives the tuned share, 30.6%. An error of a tenth in the images' term would move that by 1.3 points.", "Band gap in the tuned hybrid, with spin–orbit coupling: 7.58 eV, direct, at Γ. Without the coupling the band gap is 7.59 eV. The change that the coupling makes was found on a coarser k-mesh."]}, "run_times": {"this_calculation": ["Our DFT code, r²SCAN DFPT permittivity and Born charges with their ground state (48 atoms, 18 k-points, further k-points of its own for the field's response): 28 s on 16 vCPUs (Intel Xeon).", "pydefect, image-charge correction: 2 s on 4 vCPUs (AMD EPYC).", "Our DFT code, PBE-based global hybrid single point with band energies, 2 runs (48 atoms): 3.3 min (8 k-points, bands at 4 k-points) and 5.1 min (12 k-points, bands at 6 k-points) on 16 vCPUs.", "Our DFT code, range-separated hybrid single point, 2 runs (48 atoms): 2.2 min (8 k-points) and 4.1 min (12 k-points) on 16 vCPUs (Intel Xeon).", "Our DFT code, r²SCAN+SOC single point with band energies (48 atoms, 12 k-points, with a search for the band edges over many further k-points): 45 s on 16 vCPUs (AMD EPYC).", "Our DFT code, PBE-based global hybrid+SOC single point (48 atoms, 8 k-points): 9.6 min on 32 vCPUs (AMD EPYC)."]}}